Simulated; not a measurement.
{"formula": "K2NiF4", "space_group": "I4/mmm", "property": "quasiparticle band gap", "method": {"name": "G₀W₀ from r²SCAN, without phonons or spin–orbit coupling, but for the values that name the coupling", "program": "VASP 6.6.1", "known_error": "In our tests on 16 magnetic insulators of 3d metals, G₀W₀ from r²SCAN missed the measured gap, mostly an optical one, by 0.35 eV on average and by 1.1 at worst, and was usually too narrow. Our tests of G₀W₀ on magnets broadened the response by 0.4 eV, and not by 0.1 as here, and didn't use VASP's spectral method."}, "notes": ["The d orbitals of Ni are filled as in the ground state, but neither r²SCAN nor G₀W₀ has a U.", "Whether the gap is direct is judged in the zone of the magnetic cell, which is twice as large as the crystal's primitive cell and folds its bands.", "In our tests from r²SCAN on three crystals with straight Ni–O–Ni or Ni–F–Ni links, finding the basis's effect with parallel spins left the gap 0.2 to 0.35 eV too narrow.", "Excitations within a partly filled d shell can absorb light far below this gap.", "VASP gives the quasiparticle levels, in the ground state's magnetic order, and our own scripts extrapolate them in k-points and basis and interpolate them between k-points.", "The remaining notes are on the crystal's structure and ground state.", "r²SCAN+U can choose the wrong magnetic order, or give one to a crystal that really has none."], "caution": "Some of these results are doubtful; see the notes after them.", "values": {"band_gap_eV": 6.95, "gap_type": "direct, or nearly so", "least_direct_gap_eV": 6.95, "numerical_error_eV": 0.23, "band_gap_with_spin_orbit_eV": 6.9, "band_gap_in_r²SCAN_eV": 3.4, "quasiparticle_weight_at_valence_top": 0.72, "quasiparticle_weight_at_conduction_bottom": 0.73}, "structure": {"cell": {"a": 4.01, "c": 13.039}, "sites": [["K", "4e", 0, 0, 0.3548], ["Ni", "2a", 0, 0, 0], ["F", "4c", 0, 0.5, 0], ["F", "4e", 0, 0, 0.1539]], "relaxed_in": "r²SCAN+U (U = 2.4 eV on Ni)", "starting_structure": "a measured one from the Crystallography Open Database"}, "ground_state": {"method": "r²SCAN+U", "program": "our DFT code", "energy_above_hull_meV_per_atom": 0, "band_gap_eV": 5.23, "magnetic_order": "antiferromagnetic"}, "notes_on_the_results": {"notes": ["Other k-points, in another valley or along a flat band, lie so near an edge in energy that whether the gap is direct is too close to tell.", "In r²SCAN+U the conduction-band bottom lies elsewhere.", "By their charge within the atoms' spheres, the states at the top are 84% Ni d and 11% F p, and those at the bottom 82% Ni d. In these runs r²SCAN's own gap is 3.40 eV, and these two states lie 3.65 eV apart in it. The electrons' permittivity ε∞, in the RPA on r²SCAN's orbitals, is 2.1 on the finest mesh. The quasiparticles' weights Z are 0.72 at the top and 0.73 at the bottom.", "Convergence: meshes of 4 and 8 k-points, with the screening and the empty bands cut off at 100 eV, put the two edge states 7.76 eV apart. Extrapolating the mesh changes that by +0.09 eV, and extrapolating the basis by −0.90 eV. These steps are numerical, and only their sum is G₀W₀'s gap. The basis's effect was found on a coarse mesh, in the chemical cell with parallel spins, with cutoffs of up to 400 eV, and carried to these states by a fit on their orbitals. The gap's numerical error is about ±0.23 eV, mostly from the basis.", "With spin–orbit coupling and the spins along c, the gap is 6.90 eV. The shifts are those of like states in self-consistent r²SCAN+U, at the edges' k-points and others near them in energy. That run has a U of 4 eV, starts from the collinear filling of the d orbitals, and tries no other.", "The main G₀W₀ runs broaden the response by 0.1 eV, on 512 frequencies, and find the self-energy by VASP's spectral method, with their GW step on an unpatched build. Those for the basis's effect, of which only the differences are used, broaden it by 0.4 eV, on 128, with the same method and build. The numerical error has no term for either broadening, which can leave the gap too wide where the starting gap is narrow."]}, "run_times": {"this_property": ["VASP, G₀W₀@r²SCAN quasiparticle energies with ground states in r²SCAN+U and r²SCAN, 4 runs (spin-polarised): from 3.0 min (7 atoms, 9 k-points, 272 bands, 100 eV screening cutoff) to 23 min (14 atoms, 2×2×2 k-mesh, 544 bands, 100 eV screening cutoff) on 16 vCPUs (AMD EPYC), summing to 50 min.", "VASP, G₀W₀@r²SCAN quasiparticle energies with ground states in r²SCAN+U and r²SCAN (7 atoms, 9 k-points, 1,920 bands, 400 eV screening cutoff, spin-polarised): 51 min on 32 vCPUs (AMD EPYC).", "VASP, r²SCAN+U band energies with and without spin–orbit coupling, including ground states in r²SCAN+U and r²SCAN (14 atoms, 4 k-points, spin-polarised): 12 min on 16 vCPUs (AMD EPYC).", "Together these used 44 vCPU-hours."]}}